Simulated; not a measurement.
{"formula": "Sr2TeS", "space_group": "R-3m", "property": "Seebeck coefficient against doping and temperature", "of": {"carriers": "holes"}, "method": {"name": "Boltzmann equation at a constant relaxation time, on r²SCAN's bands with spin–orbit coupling and without rVV10", "program": "The DFT code and BoltzTraP2 26.3.1", "known_error": "In our only tests with gaps over 1 eV in r²SCAN, on three oxides and TiCoSb, whose gaps reach 2.2 eV, it fell short of all 14 measured coefficients, typically by a third."}, "notes": ["BoltzTraP2 interpolated the bands from 227 k-points that symmetry leaves distinct, and misses further points near the edges by about 1 meV.", "Each mass is that of one parabolic band with as many holes and the same conductivity or Seebeck coefficient.", "The values without an axis are for grains of all orientations side by side.", "While one sign of carrier conducts, the coefficient depends on how the relaxation time changes with energy, and not on its length. The second set of values has scattering in proportion to the density of states, which in doped crystals missed measurements by more, nearly always falling short, and sometimes had the wrong sign.", "Doping only moves the Fermi level in the static crystal's bands, which is crude at 10²¹ per cm³. Phonon drag and polarons are left out, and whether the crystal can be so doped or so heated isn't calculated.", "The remaining notes are on the crystal's structure and ground state.", "The gap in r²SCAN+rVV10 is typically 20 to 30% too narrow, by our tests.", "With spin–orbit coupling a gap in r²SCAN+rVV10 is usually too narrow, so it needn't be nearer the real one than the gap without."], "caution": "Some of these results are doubtful; see the notes after them.", "values": {"net_doping_per_cm3": [1e+18, 1e+19, 1e+20, 1e+21], "seebeck_coefficient_microvolt_per_K": {"300 K": [413, 224, 82, 33], "600 K": [521, 326, 156, 66], "900 K": [595, 399, 217, 98]}, "seebeck_coefficient_with_scattering_by_density_of_states_microvolt_per_K": {"300 K": [348, 162, 30, 6], "600 K": [444, 249, 78, 9], "900 K": [505, 309, 126, 19]}, "seebeck_coefficient_by_axis_microvolt_per_K": {"a": {"300 K": [413, 223, 83, 34], "600 K": [522, 328, 158, 68], "900 K": [599, 402, 221, 102]}, "c": {"300 K": [414, 224, 80, 21], "600 K": [512, 316, 140, 39], "900 K": [572, 375, 188, 61]}}, "conductivity_over_relaxation_time_1e18_per_ohm_m_s": {"300 K": [0.051, 0.49, 3.9, 20], "600 K": [0.04, 0.39, 3.4, 20], "900 K": [0.032, 0.32, 2.9, 19]}, "conductivity_over_relaxation_time_by_axis_1e18_per_ohm_m_s": {"a": {"300 K": [0.066, 0.64, 5.0, 28], "600 K": [0.052, 0.51, 4.4, 27], "900 K": [0.042, 0.41, 3.8, 26]}, "c": {"300 K": [0.022, 0.21, 1.7, 5.2], "600 K": [0.017, 0.17, 1.4, 5.2], "900 K": [0.013, 0.12, 1.1, 4.9]}}, "undoped_seebeck_coefficient_microvolt_per_K": {"900 K": -435}, "undoped_seebeck_coefficient_with_scattering_by_density_of_states_microvolt_per_K": {"900 K": -144}, "undoped_seebeck_coefficient_by_axis_microvolt_per_K": {"a": {"900 K": -295}, "c": {"900 K": -829}}, "undoped_conductivity_over_relaxation_time_1e18_per_ohm_m_s": {"900 K": 9.8e-05}, "undoped_conductivity_over_relaxation_time_by_axis_1e18_per_ohm_m_s": {"a": {"900 K": 0.00011}, "c": {"900 K": 7.7e-05}}, "undoped_carriers_of_each_sign_per_cm3": {"900 K": 1000000000000000.0}, "fermi_level_below_the_valence_band_top_eV": {"300 K": [-0.06, 0.01, 0.12, 0.36], "600 K": [-0.18, -0.06, 0.09, 0.35], "900 K": [-0.34, -0.16, 0.04, 0.33]}, "conductivity_mass_in_electron_masses": {"300 K": [0.55, 0.57, 0.72, 1.4], "600 K": [0.7, 0.71, 0.83, 1.4], "900 K": [0.88, 0.89, 0.98, 1.5]}, "seebeck_mass_in_electron_masses": {"300 K": [0.54, 0.54, 0.62, 1.1], "600 K": [0.62, 0.63, 0.69, 1.1], "900 K": [0.73, 0.74, 0.8, 1.2]}, "highest_power_factor_over_relaxation_time_1e10_W_per_m_K2_s": {"300 K": 2.9, "600 K": 8.5, "900 K": 18}, "doping_at_that_power_factor_per_cm3": {"300 K": 3e+19, "600 K": 2e+20, "900 K": 1e+21}, "seebeck_coefficient_at_that_power_factor_microvolt_per_K": {"300 K": 137, "600 K": 112, "900 K": 98}, "with_a_coefficient_of_at_least_100_microvolt_per_K": {"highest_power_factor_over_relaxation_time_1e10_W_per_m_K2_s": {"900 K": 18}, "doping_at_that_power_factor_per_cm3": {"900 K": 9e+20}, "seebeck_coefficient_at_that_power_factor_microvolt_per_K": {"900 K": 101}}, "gap_of_these_bands_eV": 1.79}, "structure": {"cell": {"a": 4.47, "c": 22.08}, "sites": [["Sr", "6c", 0, 0, 0.2421], ["Te", "3a", 0, 0, 0], ["S", "3b", 0, 0, 0.5]], "relaxed_in": "r²SCAN+rVV10", "starting_structure": "a calculated one from the Alexandria database"}, "ground_state": {"method": "r²SCAN+rVV10", "program": "dft", "energy_above_hull_meV_per_atom": 42, "magnetic_order": "none"}, "notes_on_the_results": {"notes": ["The bands have a gap of 1.79 eV, against a gap of 2.03 eV without spin–orbit coupling.", "Within 0.3 eV of their top, the valence bands have maxima at Γ (one valley).", "The undoped values hang on the gap, and the coefficient above all on the assumption that electrons and holes have the same relaxation time. At 900 K they hold only for a perfect crystal, since a real one's defects can outnumber so few carriers. At 900 K the coefficient can be tens of μV/K off, since the sums count no state over 18 kT from the Fermi level. At 300 and 600 K the gap is too wide for the sums to give them.", "The highest power factor is sought among the dopings of 10¹⁷ to 10²¹ per cm³ that give the coefficient the carriers' own sign, and leave the Fermi level within 0.5 eV of the gap. At 900 K it is still rising at one of those limits. At 900 K its coefficient is under 100 μV/K in size, so the carriers' own conduction of heat would leave a poor thermoelectric."]}, "run_times": {"this_property": ["r²SCAN single point, 2 runs (4 atoms): 5 s (75 k-points) and 6 s (338 k-points) on 4 vCPUs (AMD EPYC).", "r²SCAN single point with band energies, 2 runs (4 atoms, 75 k-points): 5 s (bands at 8 k-points) and 6 s (bands at 69 k-points) on 4 vCPUs (AMD EPYC).", "r²SCAN+SOC single point with band energies (4 atoms, 75 k-points, bands at 42 k-points): 13 s on 4 vCPUs (Intel Xeon).", "r²SCAN+SOC single point with band energies, 2 runs (4 atoms, 75 k-points): 12 s (bands at 128 k-points) and 14 s (bands at 97 k-points) on 16 vCPUs (Intel Xeon).", "BoltzTraP2, band interpolation and Boltzmann transport (4 atoms, 4 bands, 227 irreducible k-points): 4 s on 4 vCPUs (AMD EPYC).", "BoltzTraP2, band interpolation and search for valleys (4 atoms, 4 bands, 227 irreducible k-points): 3 s on 4 vCPUs (AMD EPYC).", "Together these used 9.7 vCPU-minutes."]}}